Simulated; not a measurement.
{"formula": "Gd2CdSe4", "space_group": "Fd-3m", "property": "a calculation that gave no result", "of": {"calculation": "magnetocrystalline anisotropy", "settings": {"functional": "r2SCAN", "self-consistent": true}}, "method": {"name": "magnetocrystalline anisotropy, for the crystal as relaxed in r²SCAN+rVV10", "program": "dft"}, "notes": ["The remaining notes are on the crystal's structure and ground state.", "r²SCAN+rVV10 can choose the wrong magnetic order, or give one to a crystal that really has none."], "caution": "The crystal's structure or ground state is in some doubt; see the notes after the results.", "structure": {"origin_choice": 2, "cell": {"a": 11.763}, "sites": [["Gd", "16c", 0, 0, 0], ["Cd", "8b", 0.375, 0.375, 0.375], ["Se", "32e", 0.2444, 0.2444, 0.2444]], "relaxed_in": "r²SCAN+rVV10", "starting_structure": "a calculated one, made by putting other elements into a structure from the Materials Project or the Crystallography Open Database and relaxing it with the learned potential PET-OMat"}, "ground_state": {"method": "r²SCAN+rVV10", "program": "dft", "energy_above_hull_meV_per_atom": 36, "magnetic_order": "antiferromagnetic"}, "notes_on_the_results": {"notes": ["The anisotropy is not settled, since the spins' response to spin–orbit coupling comes out unstable. An unstable response may be the method's fault, or the calculated collinear order may be no minimum.", "The remaining notes are on the crystal's structure and ground state.", "At its size, the gap in r²SCAN+rVV10 is typically 20 to 40% too narrow, by our tests, and can be under half the real one."]}, "run_times": {"this_calculation": ["r²SCAN single point with force-theorem magnetic anisotropy, stopped by an error, 3 runs (14 atoms, 3×3×3 k-mesh, spin-polarised): 41 s to 2.1 min each on 16 vCPUs (Intel Xeon), summing to 3.7 min."]}}